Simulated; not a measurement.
{"formula": "Mn2RuTe6", "space_group": "P-31m", "property": "relaxed structure and formation energy", "method": {"name": "r²SCAN+rVV10", "program": "dft", "known_error": "On layered crystals in our tests, it missed measured formation enthalpies by 0.08 eV per atom and volumes by 1.9% on average. Its competing phases and elements may have used any of our builds. Put on one zero, their energies agreed within 0.13 meV per atom in nine of ten, but about one magnetic run in fifty ended in another state."}, "notes": ["A learned potential took the relaxation's first steps, and DFT finished it. No distortion of lower symmetry was looked for, except any that an order of spins or orbitals brings, so the crystal may be unstable against one.", "The values with spin–orbit coupling rest on a further run, with no atom moved and the spins started along c. All the others leave it out.", "The hull is built from a list of measured and predicted phases of these elements, in the same method. Most of those were relaxed by a learned potential and then loosely by DFT, which in a few left the potential's cell as it was.", "In our tests the cohesive energies of 22 transition metals missed by 0.4 eV per atom on average, and a compound carries its elements' errors in proportion.", "The states at the Fermi level are averaged over about 0.1 eV.", "Our list of phases has no other structure of this formula, so none was compared.", "r²SCAN+rVV10 can give a metal moments that are too large, or that the real one lacks, and can choose the wrong order."], "caution": "Some of these results are doubtful; see the notes after them.", "structure": {"cell": {"a": 6.773, "c": 5.783}, "sites": [["Mn", "2c", "1/3", "2/3", 0], ["Ru", "1a", 0, 0, 0], ["Te", "6k", 0.3274, 0, 0.2529]], "relaxed_in": "r²SCAN+rVV10", "before_relaxation": {"source": "a calculated one from the Alexandria database", "space_group": "P-31m", "cell": {"a": 6.649, "c": 6.029}, "sites": [["Mn", "2c", "1/3", "2/3", 0], ["Ru", "1a", 0, 0, 0], ["Te", "6k", 0.3325, 0, 0.2502]]}}, "values": {"formation_energy_eV_per_atom": -0.309, "energy_above_hull_meV_per_atom": 102, "cohesive_energy_eV_per_atom": 3.49, "band_gap_eV": 0.0, "states_at_fermi_level_per_eV_per_atom": 0.55, "unenhanced_sommerfeld_coefficient_mJ_per_K2_per_mol_of_atoms": 1.29, "density_g_per_cm3": 7.06, "volume_Å3_per_atom": 25.53, "magnetic_order": "antiferromagnetic", "kind_of_order_is_decided_in_this_method": false, "net_moment_μB_per_formula_unit": 0.0, "formation_energy_with_spin_orbit_eV_per_atom": -0.311, "band_gap_with_spin_orbit_eV": 0.0, "states_at_fermi_level_with_spin_orbit_per_eV_per_atom": 0.56, "dimensions_of_bonding": 2, "is_polar": false, "nearest_neighbours_Å": {"Ru–Te": 2.66, "Mn–Te": 2.71}, "neighbours": {"Mn": "6 Te at 2.71 Å [MnTe₆ octahedron, angles 85 to 94°]", "Ru": "6 Te at 2.66 Å [RuTe₆ octahedron]", "Te": "1 Ru at 2.66 Å and 2 Mn at 2.71 Å"}, "shortest_distances_of_other_pairs_Å": {"Mn–Mn": 3.91, "Mn–Ru": 3.91}, "lowest_mixture_of_other_formulas": [{"formula": "MnTe2", "space_group": "P-3m1", "share_of_atoms": 0.667, "formation_energy_eV_per_atom": -0.41, "structure_is_by_analogy": true}, {"formula": "RuTe2", "space_group": "Pnnm", "share_of_atoms": 0.333, "formation_energy_eV_per_atom": -0.413, "structure_is_from": "the Materials Project"}], "energy_above_that_mixture_meV_per_atom": 102}, "notes_on_the_results": {"notes": ["Through its 6 Te, Mn shares edges with 3 Mn and 3 Ru. Through its 6 Te, Ru shares edges with 6 Mn.", "The strongest bonds, judged by their lengths, form layers, and the shortest contact between those is Te–Te at 3.62 Å.", "The formation energy is relative to antiferromagnetic δ-Mn (lower in r²SCAN+rVV10 than its usual form), hcp Ru and trigonal Te.", "The MnTe₂ in the mixture lies 5 meV per atom below a measured form, which is in space group Pa-3 (COD 1011352).", "The magnetic order is undecided, since the lowest states are too close to rank with confidence.", "Against the structure on which the magnetic orders were first compared, the lowest one's relaxation strains the crystal by up to 2.3%."]}, "run_times": {"relaxation_and_ground_state": ["The learned potential PET-OMat, first guess at the structure, which DFT may not use (9 atoms): 8 s on 4 vCPUs (AMD EPYC).", "r²SCAN+rVV10 single point, 2 runs (9 atoms, spin-polarised): 13 s (96 k-points, light settings) and 15 s (4×4×4 k-mesh) on 4 vCPUs (AMD EPYC).", "r²SCAN+rVV10 single point, 16 runs (spin-polarised, light settings): from 5 s (18 atoms, 48 k-points) to 34 s (18 atoms, 144 k-points) on 16 vCPUs, summing to 3.3 min.", "r²SCAN+rVV10 relaxation, 5 runs (spin-polarised): from 17 s (9 atoms, 252 k-points, 6 steps) to 54 s (18 atoms, 320 k-points, 5 steps) on 16 vCPUs (AMD EPYC), summing to 2.6 min.", "r²SCAN+rVV10 single point (9 atoms, 252 k-points, spin-polarised, light settings): 25 s on 16 vCPUs (Intel Xeon).", "r²SCAN+rVV10 single point with band energies (18 atoms, 320 k-points, bands at 72 k-points, spin-polarised): 39 s on 16 vCPUs (AMD EPYC).", "r²SCAN+rVV10 single point with density of states (18 atoms, 48 k-points, 384-point k-mesh for the density of states, spin-polarised): 18 s on 16 vCPUs (AMD EPYC).", "r²SCAN+rVV10+SOC single point with density of states (18 atoms, 48 k-points, 384-point k-mesh for the density of states): 61 s on 16 vCPUs (AMD EPYC).", "Together these used 2.3 vCPU-hours."]}}